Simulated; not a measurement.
{"formula": "Ca3Mg", "space_group": "Pm-3m", "property": "electric field gradients and quadrupole couplings", "method": {"name": "r²SCAN", "program": "dft", "known_error": "In our tests on 74 crystals, 83 quadrupole couplings of various elements lay typically 10% from the measured ones, and within 25% four times in five, though small ones can be far off."}, "notes": ["The gradients are for atoms at rest. Vzz is the tensor's principal value of largest size. A coupling is the size of eQVzz/h, for the isotope's tabulated quadrupole moment Q (Stone, IAEA, INDC(NDS)-0833, 2021)."], "caution": "The crystal's structure or ground state is in some doubt; see the notes after the results.", "values": {"sites": {"Ca": {"Vzz_1e21_V_per_m2": -0.41, "asymmetry": 0.0, "Vzz_axis": "along ⟨100⟩", "isotope": "43Ca", "quadrupole_coupling_size_MHz": 0.403, "highest_NQR_line_MHz": 0.086}, "Mg": {"Vzz_1e21_V_per_m2": 0.0}}}, "structure": {"cell": {"a": 5.279}, "sites": [["Ca", "3c", 0, 0.5, 0.5], ["Mg", "1a", 0, 0, 0]], "relaxed_in": "r²SCAN", "starting_structure": "a calculated one from the Materials Project"}, "ground_state": {"method": "r²SCAN", "program": "dft", "energy_above_hull_meV_per_atom": 42, "magnetic_order": "none"}, "notes_on_the_results": {"notes": ["Among the atoms of Ca, Vzz lies along 3 different directions.", "The remaining notes are on the crystal's structure and ground state.", "Another structure of this formula, one from Alexandria in space group P4/mmm, lies 26 meV per atom below the crystal."]}, "run_times": {"this_property": ["r²SCAN single point with electric field gradients, 2 runs (4 atoms): 17 s (2,916 k-points) and 29 s (6,750 k-points) on 4 vCPUs (Intel Xeon)."]}}